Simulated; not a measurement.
{"property": "binding of a point defect to a dislocation", "host": "Si", "host_structure": "diamond-cubic", "dislocation": "perfect 60° dislocation", "burgers_vector": "1/2⟨110⟩, 3.85 Å long", "line": "⟨110⟩", "glide_plane": "{111}", "form": "glide set, with a 5/7 ring and its core atoms paired along the line (rings as seen along the line)", "defect": "interstitial Ru", "series": ["Interstitials at the perfect 60° dislocation (glide set) in Si, by defect", "Interstitial Ru at the dislocations of Si, by dislocation", "Interstitial Ru at the perfect 60° dislocation (glide set) in diamond-cubic elements, by host"], "definition": "The defect's energy in the perfect crystal less that at its best place found at the core, each over the same cell without it, so that a positive value means attraction. The defect is defined by the atoms added and removed, and may take any shape. The main value has the Fermi level at the middle of each method's own gap, and on each side the charge that HSE06 makes stable there, among those found. The cores' own bands keep their filling.", "cell": "A periodic cell of 576 atoms, 15.4 Å long along the line, has two straight dislocations of opposite sign. Each lies 18 Å from the nearest other, and the cell was strained to cancel its mean stress, except along the line. They were begun undissociated, and the cell is too small for widely split partials. One dislocation takes the defect.", "method": "Plane-wave PAW DFT in our DFT code, at 0 K, with no vibrations or spin–orbit coupling. Every run has a cutoff of 330 eV (the middle of its fade, and below the program's default for many elements) and Gaussian smearing of 0.01 eV. r²SCAN relaxed the structures, at its own lattice. The values in HSE06 and a dielectric-dependent r²SCAN hybrid (8.5% exact exchange, which is 1/ε∞ in r²SCAN) are single points on those. Each supercell's energy follows our DFT code's search for lower electronic states, magnetic ones included. The reference is a perfect supercell of 576 atoms with the same length along the line. Forces are under 0.02 eV/Å, at the k-point (¼, ¼, ¼). Charged cells have Kumagai and Oba's correction, with r²SCAN's static permittivity (a mean of 11.7), and the two cells are aligned by the potential at the atoms farthest from the cores. A charge counts only where our own test finds its carriers bound to the defect, and not spread through the cell or along a core. A carrier that only a hybrid's own relaxation would trap is missed.", "search": "At the core the learned potential PET-MAD made 96 relaxations, from unlike hollows and other places and from random leaps. At each charge of the main search another learned potential relaxed 76 starts. In 64 more in all, the interstitial had changed places with a near atom. DFT relaxed 12 structures: the lowest of those, and at other charges its own lowest. The perfect crystal was searched likewise, with 5 in DFT.", "known_errors": "This kind of calculation missed its small check against measurements. In Si, r²SCAN binds neutral O 44% and neutral B 90% more strongly than measured, and neutral Au 53% more weakly, though measurements average over sites. A weaker check of sites, mostly against images of nitride alloys, passed with 9 of 10: in eight cases in GaN, AlN and diamond (four from one experiment) r²SCAN puts the solute on the observed side of the core, as its size alone would, and in GaN it picks the dislocation that gathers more Al, but not the one that gathers more Mg. Binding energies in other hosts, and the charge levels, are unchecked. In 15 repeats, a cell with 1.8 times the atoms changed r²SCAN's binding by 0.025 eV (3%) on average, and by up to 0.08 eV (20%) for a charged dopant in GaAs. In 5, a longer line changed it by 0.016 eV (1%) on average. In 29 random cases, two searches from different seeds, one twice as wide and neither with exchanges of atoms, gave main values within 0.05 eV in 25. For a vacancy and an interstitial in SiC they differed by 0.6 and 0.7 eV (19 and 66%). In 6 cases the energy at some charge differed by over 0.1 eV, so the other charges and the levels are less sure. On 67 bindings in 14 semiconductors, r²SCAN in VASP differed by 0.024 eV (2%) on average, and at most by 0.18 eV (43%), for Cu in InP. That leaves out five in which VASP ended in another spin state, and those in which it gave no value. In 58 tests of r²SCAN, PBEsol and RPBE on small cells, these settings gave forces within 0.5% of those at 600 eV with the default cores.", "doubts": ["Some of these results are doubtful; see the notes after them."], "charge": {"at_the_core": 0, "in_the_perfect_crystal": 0}, "binding_energy_eV": {"r²SCAN": 0.94, "HSE06": 0.98, "dielectric-dependent r²SCAN hybrid": 0.92}, "agreement": "All find attraction. They span 0.06 eV, or 6% of their mean size.", "by_charge": {"+1": {"r²SCAN at the core": "not calculated", "r²SCAN in the perfect crystal": "10 Si at 2.45–2.74 Å, 1.0 μB"}, "0": {"r²SCAN at the core": "7 Si at 2.23–2.68 Å, 0.0 μB", "r²SCAN in the perfect crystal": "10 Si at 2.44–2.72 Å, 2.0 μB", "binding_eV": {"r²SCAN": 0.94, "HSE06": 0.98}}, "−1": {"r²SCAN at the core": "6 Si at 2.32–2.88 Å, 1.0 μB, but not stable while the clean core is neutral, so the core itself may hold these carriers", "r²SCAN in the perfect crystal": "10 Si at 2.45–2.71 Å, 1.0 μB"}, "−2": {"r²SCAN at the core": "not calculated", "r²SCAN in the perfect crystal": "10 Si at 2.45–2.69 Å, 0.0 μB, and metastable, as freeing carriers to a band gains 0.21 eV"}}, "charge_levels": {"about": "Transitions between the charges that count, in eV above the perfect crystal's valence edge, so with no shallow, hydrogen-like ones. HSE06 has only the charges that r²SCAN makes stable, or nearly so, in or near its gap, at the core or in the crystal. The core's are given only within the window in which the clean core stays neutral, as judged by the clean array's bands and by opening a bond to trap two carriers.", "r²SCAN": {"crystal's_gap": 0.77, "in_the_perfect_crystal": {"0/−1": 0.77}, "window": [0.21, 0.34], "at_the_core": "none found", "binding_eV_with_the_Fermi_level_at_the_window's_ends": [0.94, 0.94]}, "HSE06": {"crystal's_gap": 1.15, "in_the_perfect_crystal": {"+1/0": 0.12, "0/−1": 1.14}, "window": [0.23, 0.73], "at_the_core": "none found", "binding_eV_with_the_Fermi_level_at_the_window's_ends": [0.98, 0.98]}}, "by_place": {"about": "r²SCAN's binding at each unlike place that it relaxed, with the charge 0 there and in the perfect crystal.", "columns": ["x from the core's middle (Å)", "y", "the clean site's volume (% over the crystal's)", "nearest atoms", "binding (eV)"], "rows": [[1.4, -0.2, -0.6, "7 Si at 2.23–2.68 Å, with 0 μB, for 2 in the crystal", 0.94], [3.6, 0.4, 0.9, "8 Si at 2.34–2.92 Å, with 0 μB, for 2 in the crystal", 0.83], [2.8, 0.1, -1.4, "5 Si at 2.30–2.52 Å, with 0 μB, for 2 in the crystal", 0.83], [3.7, -1.1, 1.5, "8 Si at 2.33–2.80 Å, with 0 μB, for 2 in the crystal", 0.72], [-1.5, -1.4, 5.6, "8 Si at 2.34–2.68 Å, with 0 μB, for 2 in the crystal", 0.64], [3.3, 2.0, -4.1, "8 Si at 2.30–2.64 Å, with 0 μB, for 2 in the crystal", 0.56], [0.6, -1.3, 3.6, "6 Si at 2.32–2.58 Å, with 0 μB, for 2 in the crystal", 0.24]]}, "structures_in_r²SCAN": {"about": "Of the main states. Atoms are given in Å from the guest, with z along the line, and at the core y normal to {111}. The crystal's nearest neighbours are 2.36 Å apart. An interstitial's clean site is the six nearest atoms of the clean cell. A Löwdin charge depends on its basis, and suits only a comparison of the two places.", "clean_core": {"period_ang": 7.7, "in_7.70_ang_of_line": {"rings_of_3_4_5_or_7_atoms": {"5": 5, "7": 6}, "atoms_without_their_four_usual_neighbours": {}}, "shortest_and_longest_bonds_ang": {"Si–Si": [2.28, 2.54]}, "least_and_greatest_bond_angle_deg": [91, 138]}, "at_the_core": {"ang_from_the_core's_middle": 1.4, "side": "level with its middle", "clean_site's_Voronoi_volume_percent_over_the_crystal's": -0.6, "electron's_potential_energy_at_the_clean_site_over_the_far_atoms'_eV": 0.07, "nearest_atoms": "7 Si at 2.23–2.68 Å", "host_atoms_that_moved_over_0.3_bonds": 3, "Lowdin_charge_e": 0.13, "moment_added_to_the_cell_muB": 0.0, "atoms": ["Ru 0.00 0.00 0.00", "Si 1.59 0.19 -1.55", "Si 1.42 0.02 1.76", "Si -1.96 0.48 -1.18", "Si 0.71 2.42 0.00", "Si -1.61 0.48 1.96", "Si -0.33 -0.75 -2.48", "Si 0.23 -2.47 1.02", "Si 0.18 0.59 3.59", "Si 1.45 -3.58 -0.70", "Si -2.32 2.74 -1.69", "Si -0.18 3.50 -1.87", "Si 0.16 -3.03 -2.67", "Si 3.69 0.39 1.59", "Si -0.19 3.61 1.87", "Si -2.28 2.72 2.15", "Si -2.04 -3.51 1.01", "Si -3.98 -0.57 -1.20"]}, "in_the_perfect_crystal": {"nearest_atoms": "10 Si at 2.44–2.72 Å", "host_atoms_that_moved_over_0.3_bonds": 0, "Lowdin_charge_e": 0.22, "moment_added_to_the_cell_muB": 2.0, "guest's_Hirshfeld_moment_muB": 0.96, "relaxation_volume_from_the_cell's_pressure_ang3": 2.2, "atoms": ["Ru 0.00 0.00 0.00", "Si 1.15 -0.81 -1.99", "Si -2.30 -0.81 0.00", "Si 0.00 2.44 0.00", "Si 1.15 -0.81 2.00", "Si -1.11 -1.57 -1.92", "Si 1.11 1.57 -1.92", "Si 2.22 -1.57 0.00", "Si -2.22 1.57 0.00", "Si -1.11 -1.57 1.93", "Si 1.11 1.57 1.93"]}}, "notes_on_the_results": {"doubts": ["In r²SCAN the clean cell would itself take up charge at that Fermi level, so the neutral line isn't the true reference there."]}, "run_times": ["r²SCAN relaxation of the host alone in the dipole's cell, with a search for lower electronic states, in our DFT code (576 atoms): 521 s on 32 vCPUs (Intel Xeon).", "a search of a defect's sites and shapes, with the learned potential PET-MAD, 2 runs (576 atoms): 326 to 411 s each on 16 vCPUs (AMD EPYC).", "r²SCAN relaxation of the defect in the dipole's cell, with a search for lower electronic states, in our DFT code, 12 runs (577 atoms): 47 to 77 s each on one H100.", "relaxations with a learned potential, and not DFT, 15 runs (577 atoms): 5 to 10 s each on one shared H100.", "r²SCAN relaxation of the host after the guest has left, in the dipole's cell, with a search for lower electronic states, in our DFT code, 4 runs (576 atoms): 27 to 53 s each on one H100.", "HSE06 single point of the defect in the dipole's cell, with a search for lower electronic states, in our DFT code, 2 runs (577 atoms): 56 to 65 s each on one H100.", "HSE06 single point of the host alone in the dipole's cell, with a search for lower electronic states, in our DFT code (576 atoms): 46 s on one H200.", "r²SCAN relaxation of carriers that the clean core traps, in the dipole's cell, with a search for lower electronic states, in our DFT code, 2 runs (576 atoms): 480 to 506 s each on 32 vCPUs (AMD EPYC).", "dielectric-dependent r²SCAN hybrid single point of the defect in the dipole's cell, with a search for lower electronic states, in our DFT code (577 atoms): 73 s on one H100.", "dielectric-dependent r²SCAN hybrid single point of the host alone in the dipole's cell, with a search for lower electronic states, in our DFT code (576 atoms): 60 s on one H200.", "r²SCAN relaxation of the host alone in the perfect supercell, with a search for lower electronic states, in our DFT code (576 atoms): 321 s on 32 vCPUs (AMD EPYC).", "r²SCAN relaxation of the defect in the perfect supercell, with a search for lower electronic states, in our DFT code, 5 runs (577 atoms): 922 to 3,209 s each on 32 vCPUs (AMD EPYC).", "HSE06 single point of the defect in the perfect supercell, with a search for lower electronic states, in our DFT code, 3 runs (577 atoms): 126 to 230 s each on one H200.", "HSE06 single point of the host alone in the perfect supercell, with a search for lower electronic states, in our DFT code (576 atoms): 47 s on one H100.", "HSE06 single point of the defect in the perfect supercell, with a search for lower electronic states, in our DFT code (577 atoms): 71 s on one H100.", "dielectric-dependent r²SCAN hybrid single point of the defect in the perfect supercell, with a search for lower electronic states, in our DFT code (577 atoms): 72 s on one H200.", "dielectric-dependent r²SCAN hybrid single point of the host alone in the perfect supercell, with a search for lower electronic states, in our DFT code (576 atoms): 56 s on one H200."]}